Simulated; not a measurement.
{"material": "β-Al₁.₂₅Ga₀.₇₅O₃/β-Al₀.₅Ga₁.₅O₃ on β-Al₁.₂₅Ga₀.₇₅O₃(010)", "family": "junctions of β-Ga₂O₃'s alloys", "design": {"substrate": "beta-Al1.25Ga0.75O3", "face": "010", "first": "beta-Al1.25Ga0.75O3", "second": "beta-Al0.5Ga1.5O3"}, "junction": "β-Al₁.₂₅Ga₀.₇₅O₃/β-Al₀.₅Ga₁.₅O₃ on β-Al₁.₂₅Ga₀.₇₅O₃(010)", "structure": "β-gallia", "substrate": "β-Al₁.₂₅Ga₀.₇₅O₃", "face": "(010)", "method": {"program": "dft", "version": "0.2.0 for most permittivities and relaxations of superlattices", "settings": "PAW at 520 eV. Each layer is relaxed in r²SCAN as a strained bulk crystal. Its band edges are those of a dielectric-dependent hybrid, which is PBE0 with its share of exact exchange set once to the inverse of the layer's electronic permittivity in r²SCAN. r²SCAN adds the shifts from a finer k-mesh and from spin–orbit coupling. The potentials at the atoms of an r²SCAN superlattice line up the two layers, whose middles are held while the interfaces relax, and the barriers are the mean of its two interfaces'."}, "check_against_measurements": {"summary": "The barrier for electrons was compared with 10 measured junctions of β-(Al,Ga)₂O₃ on β-Ga₂O₃ (Bhuiyan et al., 2020, 2021 and 2023; Wakabayashi et al., 2018), each a valence offset from photoemission plus measured gaps, with up to 52% Al, which was rounded to eighths. Its mean error was 0.07 eV in a value and 0.12 eV in a change between two junctions, but nine of the ten come from one laboratory and are uncertain by 0.15 to 0.2 eV, and four are on (100), which isn't offered here since its calculated value depends by up to 0.2 eV on where the alloy's cell is cut. The barrier for holes, on which the type of alignment rests, failed its check, and the face's effect, alloys with In or more Al, other substrates and the gaps are unchecked.", "properties": {"barrier for electrons": {"bar": "met", "least_change_taken_as_resolved": "0.2 eV"}}, "failed": {"barrier for holes": "an error in a change of 0.133 eV, against a bar of 0.06 and 0.125 for predicting no change"}}, "warnings": "An alloy is one small ordered cell, the interfaces are undoped, and the atoms don't vibrate. Whether a layer could be grown, or would relax its strain, separate or take another structure, is untested.", "definitions": "The barrier for electrons is the second layer's conduction edge less the first's, and that for holes is the first's valence edge less the second's. Of the four methods, the last is the result, and the only one that the check against measurements speaks of. The substrate only sets the lattice in the plane. Strain is positive under tension, against a lattice that in an alloy is interpolated linearly between calculated ones.", "barriers_from_the_first_layer_into_the_second_eV": {"r²SCAN": {"electrons": -0.806, "holes": 0.073}, "HSE06": {"electrons": -0.773, "holes": 0.033}, "dielectric-dependent hybrid": {"electrons": -0.875, "holes": -0.154}, "that hybrid with spin–orbit coupling": {"electrons": -0.875, "holes": -0.153}}, "calculated_alignment": "straddling (type I)", "layers": [{"material": "β-Al₁.₂₅Ga₀.₇₅O₃", "is_an_ordered_model_of_an_alloy": true, "strains_along_the_cell_vectors_in_the_plane_percent": [0.0, 0.0], "principal_strains_in_the_plane_percent": [0.0, 0.0], "strain_along_the_growth_percent": -0.57, "mean_bonds_A": {"Al–O": 1.927, "Al–O in tetrahedra": 1.781, "Ga–O in tetrahedra": 1.835}, "electronic_permittivity_r2scan": 3.24, "share_of_exact_exchange": 0.308, "orbitals_of_the_edges_r2scan": {"valence": {"O 2p": 0.981, "Al 3p": 0.006, "Ga 4p": 0.006}, "conduction": {"O 2s": 0.307, "O 2p": 0.067, "Al 3s": 0.23, "Al 3p": 0.005, "Ga 4s": 0.38, "Ga 4p": 0.01}}, "gap_eV": {"r²SCAN": 4.235, "HSE06": 5.377, "dielectric-dependent hybrid": 6.737, "that hybrid with spin–orbit coupling": 6.737}, "structure_before_relaxing_A": {"symbols": ["O", "O", "O", "O", "O", "O", "O", "O", "O", "O", "O", "O", "Al", "Al", "Al", "Al", "Al", "Ga", "Ga", "Ga"], "cell": [[5.69, 0.0, 0.0], [-2.888699, 11.621361, 0.0], [0.0, 0.0, 2.958]], "positions": [[0.149265, 1.917525, 0.0], [2.703725, 2.010496, 0.0], [0.029535, 5.764195, 0.0], [2.771766, 5.857166, 0.0], [0.097576, 9.610866, 0.0], [2.652036, 9.703837, 0.0], [4.216115, 0.046485, 1.479], [1.541925, 3.800185, 1.479], [4.096386, 3.893156, 1.479], [-1.295085, 7.728205, 1.479], [1.259375, 7.821176, 1.479], [-1.414815, 11.574876, 1.479], [2.921182, 3.951263, 0.0], [-0.119882, 7.670099, 0.0], [1.324468, 1.859418, 1.479], [1.476833, 9.761944, 1.479], [4.263567, 1.045923, 0.0], [-1.462266, 10.575439, 0.0], [-0.017917, 4.764758, 1.479], [2.819217, 6.856603, 1.479]]}, "structure_after_relaxing_A": {"symbols": ["O", "O", "O", "O", "O", "O", "O", "O", "O", "O", "O", "O", "Al", "Al", "Al", "Al", "Al", "Ga", "Ga", "Ga"], "cell": [[5.69, 0.0, 0.0], [-2.888699, 11.621361, 0.0], [0.0, 0.0, 2.941221]], "positions": [[0.150549, 1.861105, 0.0], [2.727478, 1.99908, 0.0], [0.030215, 5.834666, 0.0], [2.775337, 5.778003, 0.0], [0.118045, 9.607314, 0.0], [2.59778, 9.730571, 0.0], [4.224219, 0.06163, 1.47061], [1.553228, 3.747979, 1.47061], [4.06484, 3.881593, 1.47061], [-1.25871, 7.746146, 1.47061], [1.246968, 7.859788, 1.47061], [-1.407403, 11.629872, 1.47061], [2.903118, 3.918399, 0.0], [-0.085425, 7.684966, 0.0], [1.33373, 1.841917, 1.47061], [1.442617, 9.802208, 1.47061], [4.267083, 1.048556, 0.0], [-1.47638, 10.563052, 0.0], [-0.021766, 4.75101, 1.47061], [2.827485, 6.865759, 1.47061]]}}, {"material": "β-Al₀.₅Ga₁.₅O₃", "is_an_ordered_model_of_an_alloy": true, "strains_along_the_cell_vectors_in_the_plane_percent": [-1.23, -1.38], "principal_strains_in_the_plane_percent": [-1.43, -1.21], "strain_along_the_growth_percent": 0.42, "mean_bonds_A": {"Al–O": 1.93, "Ga–O": 1.977, "Ga–O in tetrahedra": 1.833}, "electronic_permittivity_r2scan": 3.53, "share_of_exact_exchange": 0.283, "orbitals_of_the_edges_r2scan": {"valence": {"O 2p": 0.984, "Ga 3d": 0.012}, "conduction": {"O 2s": 0.314, "O 2p": 0.047, "Al 3s": 0.074, "Ga 4s": 0.558, "Ga 4p": 0.008}}, "gap_eV": {"r²SCAN": 3.501, "HSE06": 4.638, "dielectric-dependent hybrid": 5.708, "that hybrid with spin–orbit coupling": 5.708}, "structure_before_relaxing_A": {"symbols": ["O", "O", "O", "O", "O", "O", "O", "O", "O", "O", "O", "O", "Al", "Al", "Ga", "Ga", "Ga", "Ga", "Ga", "Ga"], "cell": [[5.69, 0.0, 0.0], [-2.888699, 11.621361, 0.0], [0.0, 0.0, 3.031124]], "positions": [[0.149265, 1.917525, 0.0], [2.703725, 2.010496, 0.0], [0.029535, 5.764195, 0.0], [2.771766, 5.857166, 0.0], [0.097576, 9.610866, 0.0], [2.652036, 9.703837, 0.0], [4.216115, 0.046485, 1.515562], [1.541925, 3.800185, 1.515562], [4.096386, 3.893156, 1.515562], [-1.295085, 7.728205, 1.515562], [1.259375, 7.821176, 1.515562], [-1.414815, 11.574876, 1.515562], [2.921182, 3.951263, 0.0], [-0.119882, 7.670099, 0.0], [1.324468, 1.859418, 1.515562], [1.476833, 9.761944, 1.515562], [4.263567, 1.045923, 0.0], [-1.462266, 10.575439, 0.0], [-0.017917, 4.764758, 1.515562], [2.819217, 6.856603, 1.515562]]}, "structure_after_relaxing_A": {"symbols": ["O", "O", "O", "O", "O", "O", "O", "O", "O", "O", "O", "O", "Al", "Al", "Ga", "Ga", "Ga", "Ga", "Ga", "Ga"], "cell": [[5.69, 0.0, 0.0], [-2.888699, 11.621361, 0.0], [0.0, 0.0, 3.019734]], "positions": [[0.138224, 1.970981, -0.0], [2.715128, 2.075126, 0.0], [0.010357, 5.813439, 0.0], [2.790944, 5.807923, 0.0], [0.086173, 9.546236, 0.0], [2.663077, 9.65038, 0.0], [4.220943, 0.028888, 1.509867], [1.580985, 3.848934, 1.509867], [4.058752, 3.914567, 1.509867], [-1.257451, 7.706794, 1.509867], [1.220315, 7.772428, 1.509867], [-1.419642, 11.592473, 1.509867], [2.919963, 3.978057, 0.0], [-0.118663, 7.643304, 0.0], [1.334558, 1.887987, 1.509867], [1.466742, 9.733375, 1.509867], [4.256907, 1.063192, -0.0], [-1.455606, 10.558169, 0.0], [-0.026988, 4.777971, 1.509867], [2.828288, 6.84339, 1.509867]]}}], "superlattice": {"thicknesses_A": {"β-Al₀.₅Ga₁.₅O₃": 10.6, "β-Al₁.₂₅Ga₀.₇₅O₃": 10.3}, "atoms_held": [2, 5, 9, 12, 16, 19, 22, 25, 29, 32, 36, 39, 44, 47, 50, 53, 58, 61, 64, 67, 71, 74, 78, 81, 85, 88, 93, 96, 100, 103, 107, 110, 113, 116, 121, 124, 127, 130, 135, 138], "structure_before_relaxing_A": {"symbols": ["O", "O", "O", "O", "O", "O", "O", "O", "O", "O", "O", "O", "O", "O", "O", "O", "O", "O", "O", "O", "O", "O", "O", "O", "O", "O", "O", "O", "O", "O", "O", "O", "O", "O", "O", "O", "O", "O", "O", "O", "O", "O", "Al", "Al", "Al", "Al", "Al", "Al", "Al", "Ga", "Ga", "Ga", "Ga", "Ga", "Ga", "Ga", "Ga", "Ga", "Ga", "Ga", "Ga", "Ga", "Ga", "Ga", "Ga", "Ga", "Ga", "Ga", "Ga", "Ga", "O", "O", "O", "O", "O", "O", "O", "O", "O", "O", "O", "O", "O", "O", "O", "O", "O", "O", "O", "O", "O", "O", "O", "O", "O", "O", "O", "O", "O", "O", "O", "O", "O", "O", "O", "O", "O", "O", "O", "O", "O", "O", "Al", "Al", "Al", "Al", "Al", "Al", "Al", "Al", "Al", "Al", "Al", "Al", "Al", "Al", "Al", "Al", "Al", "Ga", "Ga", "Ga", "Ga", "Ga", "Ga", "Ga", "Ga", "Ga", "Ga", "Ga"], "cell": [[5.69, 0.0, 0.0], [-2.888699, 11.621361, 0.0], [0.0, 0.0, 20.863342]], "positions": [[0.138224, 1.970981, 0.0], [0.138224, 1.970981, 3.019734], [0.138224, 1.970981, 6.039468], [0.138224, 1.970981, 9.059202], [2.715128, 2.075126, 3.019734], [2.715128, 2.075126, 6.039468], [2.715128, 2.075126, 9.059202], [0.010357, 5.813439, 0.0], [0.010357, 5.813439, 3.019734], [0.010357, 5.813439, 6.039468], [0.010357, 5.813439, 9.059202], [2.790944, 5.807923, 3.019734], [2.790944, 5.807923, 6.039468], [2.790944, 5.807923, 9.059202], [0.086173, 9.546236, 0.0], [0.086173, 9.546236, 3.019734], [0.086173, 9.546236, 6.039468], [0.086173, 9.546236, 9.059202], [2.663077, 9.65038, 3.019734], [2.663077, 9.65038, 6.039468], [2.663077, 9.65038, 9.059202], [4.220943, 0.028888, 1.509867], [4.220943, 0.028888, 4.529601], [4.220943, 0.028888, 7.549335], [1.580985, 3.848934, 1.509867], [1.580985, 3.848934, 4.529601], [1.580985, 3.848934, 7.549335], [1.580985, 3.848934, 10.569069], [4.058752, 3.914567, 1.509867], [4.058752, 3.914567, 4.529601], [4.058752, 3.914567, 7.549335], [-1.257451, 7.706794, 1.509867], [-1.257451, 7.706794, 4.529601], [-1.257451, 7.706794, 7.549335], [-1.257451, 7.706794, 10.569069], [1.220315, 7.772428, 1.509867], [1.220315, 7.772428, 4.529601], [1.220315, 7.772428, 7.549335], [-1.419642, 11.592473, 1.509867], [-1.419642, 11.592473, 4.529601], [-1.419642, 11.592473, 7.549335], [-1.419642, 11.592473, 10.569069], [2.919963, 3.978057, 0.0], [2.919963, 3.978057, 3.019734], [2.919963, 3.978057, 6.039468], [2.919963, 3.978057, 9.059202], [-0.118663, 7.643304, 3.019734], [-0.118663, 7.643304, 6.039468], [-0.118663, 7.643304, 9.059202], [1.334558, 1.887987, 1.509867], [1.334558, 1.887987, 4.529601], [1.334558, 1.887987, 7.549335], [1.466742, 9.733375, 1.509867], [1.466742, 9.733375, 4.529601], [1.466742, 9.733375, 7.549335], [1.466742, 9.733375, 10.569069], [4.256907, 1.063192, 0.0], [4.256907, 1.063192, 3.019734], [4.256907, 1.063192, 6.039468], [4.256907, 1.063192, 9.059202], [-1.455606, 10.558169, 3.019734], [-1.455606, 10.558169, 6.039468], [-1.455606, 10.558169, 9.059202], [-0.026988, 4.777971, 1.509867], [-0.026988, 4.777971, 4.529601], [-0.026988, 4.777971, 7.549335], [2.828288, 6.84339, 1.509867], [2.828288, 6.84339, 4.529601], [2.828288, 6.84339, 7.549335], [2.828288, 6.84339, 10.569069], [0.150549, 1.861105, 12.03968], [0.150549, 1.861105, 14.980901], [0.150549, 1.861105, 17.922122], [2.727478, 1.99908, 12.03968], [2.727478, 1.99908, 14.980901], [2.727478, 1.99908, 17.922122], [2.727478, 1.99908, 0.0], [0.030215, 5.834666, 12.03968], [0.030215, 5.834666, 14.980901], [0.030215, 5.834666, 17.922122], [2.775337, 5.778003, 12.03968], [2.775337, 5.778003, 14.980901], [2.775337, 5.778003, 17.922122], [2.775337, 5.778003, 0.0], [0.118045, 9.607314, 12.03968], [0.118045, 9.607314, 14.980901], [0.118045, 9.607314, 17.922122], [2.59778, 9.730571, 12.03968], [2.59778, 9.730571, 14.980901], [2.59778, 9.730571, 17.922122], [2.59778, 9.730571, 0.0], [4.224219, 0.06163, 10.569069], [4.224219, 0.06163, 13.51029], [4.224219, 0.06163, 16.451511], [4.224219, 0.06163, 19.392732], [1.553228, 3.747979, 13.51029], [1.553228, 3.747979, 16.451511], [1.553228, 3.747979, 19.392732], [4.06484, 3.881593, 10.569069], [4.06484, 3.881593, 13.51029], [4.06484, 3.881593, 16.451511], [4.06484, 3.881593, 19.392732], [-1.25871, 7.746146, 13.51029], [-1.25871, 7.746146, 16.451511], [-1.25871, 7.746146, 19.392732], [1.246968, 7.859788, 10.569069], [1.246968, 7.859788, 13.51029], [1.246968, 7.859788, 16.451511], [1.246968, 7.859788, 19.392732], [1.481296, 0.008511, 13.51029], [1.481296, 0.008511, 16.451511], [1.481296, 0.008511, 19.392732], [2.903118, 3.918399, 12.03968], [2.903118, 3.918399, 14.980901], [2.903118, 3.918399, 17.922122], [-0.085425, 7.684966, 12.03968], [-0.085425, 7.684966, 14.980901], [-0.085425, 7.684966, 17.922122], [-0.085425, 7.684966, 0.0], [1.33373, 1.841917, 10.569069], [1.33373, 1.841917, 13.51029], [1.33373, 1.841917, 16.451511], [1.33373, 1.841917, 19.392732], [1.442617, 9.802208, 13.51029], [1.442617, 9.802208, 16.451511], [1.442617, 9.802208, 19.392732], [4.267083, 1.048556, 12.03968], [4.267083, 1.048556, 14.980901], [4.267083, 1.048556, 17.922122], [-1.47638, 10.563052, 12.03968], [-1.47638, 10.563052, 14.980901], [-1.47638, 10.563052, 17.922122], [-1.47638, 10.563052, 0.0], [-0.021766, 4.75101, 10.569069], [-0.021766, 4.75101, 13.51029], [-0.021766, 4.75101, 16.451511], [-0.021766, 4.75101, 19.392732], [2.827485, 6.865759, 13.51029], [2.827485, 6.865759, 16.451511], [2.827485, 6.865759, 19.392732]]}, "structure_after_relaxing_A": {"symbols": ["O", "O", "O", "O", "O", "O", "O", "O", "O", "O", "O", "O", "O", "O", "O", "O", "O", "O", "O", "O", "O", "O", "O", "O", "O", "O", "O", "O", "O", "O", "O", "O", "O", "O", "O", "O", "O", "O", "O", "O", "O", "O", "Al", "Al", "Al", "Al", "Al", "Al", "Al", "Ga", "Ga", "Ga", "Ga", "Ga", "Ga", "Ga", "Ga", "Ga", "Ga", "Ga", "Ga", "Ga", "Ga", "Ga", "Ga", "Ga", "Ga", "Ga", "Ga", "Ga", "O", "O", "O", "O", "O", "O", "O", "O", "O", "O", "O", "O", "O", "O", "O", "O", "O", "O", "O", "O", "O", "O", "O", "O", "O", "O", "O", "O", "O", "O", "O", "O", "O", "O", "O", "O", "O", "O", "O", "O", "O", "O", "Al", "Al", "Al", "Al", "Al", "Al", "Al", "Al", "Al", "Al", "Al", "Al", "Al", "Al", "Al", "Al", "Al", "Ga", "Ga", "Ga", "Ga", "Ga", "Ga", "Ga", "Ga", "Ga", "Ga", "Ga"], "cell": [[5.69, 0.0, 0.0], [-2.888699, 11.621361, 0.0], [0.0, 0.0, 20.863342]], "positions": [[0.161847, 1.941769, -0.044277], [0.136215, 1.973253, 3.017449], [0.138224, 1.970981, 6.039468], [0.174707, 1.950323, 9.115716], [2.709737, 2.072179, 3.02167], [2.715128, 2.075126, 6.039468], [2.698656, 2.06023, 9.093925], [0.019584, 5.825191, 0.027025], [0.011243, 5.82042, 3.023772], [0.010357, 5.813439, 6.039468], [0.014843, 5.817092, 9.04726], [2.790591, 5.804245, 3.022881], [2.790944, 5.807923, 6.039468], [2.783207, 5.793742, 9.046554], [0.103366, 9.579006, -0.029845], [0.091255, 9.549708, 3.020733], [0.086173, 9.546236, 6.039468], [0.091055, 9.566004, 9.053464], [2.661884, 9.648126, 3.015646], [2.663077, 9.65038, 6.039468], [2.667401, 9.677145, 9.060338], [4.223018, 0.041877, 1.504209], [4.220943, 0.028888, 4.529601], [4.230064, 0.04794, 7.56467], [1.576754, 3.837372, 1.513569], [1.580985, 3.848934, 4.529601], [1.578309, 3.842197, 7.551551], [1.560674, 3.776628, 10.564676], [4.060987, 3.900246, 1.522762], [4.058752, 3.914567, 4.529601], [4.060803, 3.900106, 7.546583], [-1.258575, 7.727877, 1.516841], [-1.257451, 7.706794, 4.529601], [-1.25824, 7.709471, 7.545836], [-1.259385, 7.727757, 10.543037], [1.226354, 7.789124, 1.50974], [1.220315, 7.772428, 4.529601], [1.222818, 7.780436, 7.549459], [-1.424006, 11.584587, 1.527503], [-1.419642, 11.592473, 4.529601], [-1.413508, 11.600348, 7.534534], [-1.410442, 11.640998, 10.532793], [2.909689, 3.955801, 0.027993], [2.916916, 3.969414, 3.026008], [2.919963, 3.978057, 6.039468], [2.911958, 3.957263, 9.046856], [-0.114706, 7.652597, 3.024269], [-0.118663, 7.643304, 6.039468], [-0.109647, 7.65625, 9.04696], [1.321824, 1.873929, 1.49728], [1.334558, 1.887987, 4.529601], [1.325743, 1.884986, 7.564484], [1.475988, 9.752471, 1.496981], [1.466742, 9.733375, 4.529601], [1.468422, 9.749733, 7.551338], [1.474234, 9.775445, 10.567551], [4.261198, 1.056878, -0.023548], [4.253712, 1.066689, 3.018613], [4.256907, 1.063192, 6.039468], [4.268264, 1.08129, 9.084389], [-1.454701, 10.551771, 3.030285], [-1.455606, 10.558169, 6.039468], [-1.448605, 10.581662, 9.048537], [-0.028944, 4.774227, 1.524689], [-0.026988, 4.777971, 4.529601], [-0.029946, 4.774903, 7.543832], [2.83202, 6.848271, 1.522244], [2.828288, 6.84339, 4.529601], [2.827263, 6.845175, 7.546426], [2.831457, 6.848, 10.540791], [0.162728, 1.874938, 12.040023], [0.150549, 1.861105, 14.980901], [0.15181, 1.866917, 17.917078], [2.732056, 2.012934, 12.027615], [2.727478, 1.99908, 14.980901], [2.730552, 2.005326, 17.926841], [2.698315, 2.05301, -0.021088], [0.022788, 5.822743, 12.024931], [0.030215, 5.834666, 14.980901], [0.027319, 5.829475, 17.925127], [2.778146, 5.78368, 12.029215], [2.775337, 5.778003, 14.980901], [2.777524, 5.785415, 17.925434], [2.783136, 5.79672, 0.024995], [0.100835, 9.586763, 12.078839], [0.118045, 9.607314, 14.980901], [0.113222, 9.598655, 17.917958], [2.642644, 9.703117, 12.097517], [2.59778, 9.730571, 14.980901], [2.607718, 9.71607, 17.910599], [2.630767, 9.697041, -0.05023], [4.225988, 0.072263, 10.614064], [4.228063, 0.065631, 13.511394], [4.224219, 0.06163, 16.451511], [4.220162, 0.014195, 19.330222], [1.555066, 3.752127, 13.510795], [1.553228, 3.747979, 16.451511], [1.558549, 3.774794, 19.381669], [4.059205, 3.901073, 10.536321], [4.064432, 3.879133, 13.501726], [4.06484, 3.881593, 16.451511], [4.060063, 3.89828, 19.407502], [-1.256513, 7.72677, 13.511272], [-1.25871, 7.746146, 16.451511], [-1.255142, 7.726688, 19.400528], [1.229183, 7.796604, 10.547548], [1.244032, 7.850602, 13.511963], [1.246968, 7.859788, 16.451511], [1.242704, 7.843127, 19.393577], [1.489574, 0.020654, 13.509488], [1.481296, 0.008511, 16.451511], [1.479601, 0.024872, 19.411006], [2.905444, 3.936058, 12.023043], [2.903118, 3.918399, 14.980901], [2.903711, 3.934823, 17.928507], [-0.099034, 7.667835, 12.032107], [-0.085425, 7.684966, 14.980901], [-0.090681, 7.675587, 17.922876], [-0.102053, 7.665082, 0.021073], [1.353682, 1.873077, 10.578719], [1.337083, 1.852579, 13.516893], [1.33373, 1.841917, 16.451511], [1.349774, 1.868399, 19.369023], [1.440298, 9.794362, 13.522178], [1.442617, 9.802208, 16.451511], [1.441229, 9.768657, 19.372318], [4.276296, 1.075691, 12.061172], [4.267083, 1.048556, 14.980901], [4.269656, 1.055412, 17.906645], [-1.459837, 10.58749, 12.027996], [-1.47638, 10.563052, 14.980901], [-1.475364, 10.570288, 17.934686], [-1.463075, 10.563335, 0.013627], [-0.021106, 4.756859, 10.537188], [-0.022632, 4.754275, 13.505162], [-0.021766, 4.75101, 16.451511], [-0.022623, 4.757414, 19.407253], [2.824283, 6.864575, 13.506597], [2.827485, 6.865759, 16.451511], [2.826799, 6.865272, 19.403462]]}}, "run_times": ["r²SCAN relaxation of a strained layer in the DFT code, 2 runs (20 atoms): 28 to 33 s each on 16 vCPUs (AMD EPYC, Intel Xeon).", "r²SCAN bands and permittivity of a strained layer in the DFT code, 2 runs (20 atoms): 101 to 115 s each on 16 vCPUs (Intel Xeon).", "r²SCAN, HSE06, dielectric-dependent hybrid and spin–orbit levels of a strained layer in the DFT code, 2 runs (20 atoms): 58 to 102 s each on 16 vCPUs (AMD EPYC).", "r²SCAN relaxation of the superlattice (140 atoms): 269 s on 16 vCPUs (Intel Xeon)."]}